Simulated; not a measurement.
{"formula": "CuTi4Se8", "space_group": "F-43m", "property": "plasma frequency and Fermi velocity", "method": {"name": "r²SCAN", "program": "The DFT code and BoltzTraP2 26.3.1", "known_error": "In our tests on 28 metals, its plasma frequencies missed the measured ones by 13% in the median and were mostly too high, most of all in the magnets Fe and FeSn, at 1.7 and 2.6 times the measured."}, "notes": ["BoltzTraP2 interpolated the bands from 35 irreducible k-points. The sums over the Fermi surface are at 300 K, without spin–orbit coupling. The plasma frequency is Drude's, unscreened. All electrons are taken to have one mean free path λ, which isn't calculated. Correlations that make electrons heavier are left out.", "These are the figures of the magnetic order that is given, and can change much with that order."], "caution": "The crystal's structure or ground state is in some doubt; see the notes after the results.", "structure": {"cell": {"a": 10.42}, "sites": [["Cu", "4a", 0, 0, 0], ["Ti", "16e", 0.3795, 0.3795, 0.3795], ["Se", "16e", 0.1302, 0.1302, 0.1302], ["Se", "16e", 0.6234, 0.6234, 0.6234]], "relaxed_in": "r²SCAN", "starting_structure": "a calculated one from the Alexandria database"}, "values": {"plasma_frequency_eV": 1.84, "rms_fermi_velocity_1e5_m_per_s": 2.26, "resistivity_times_mean_free_path_1e-16_ohm_m2": 35.3, "spin_polarisation_of_current_percent": 47}, "ground_state": {"method": "r²SCAN", "program": "dft", "energy_above_hull_meV_per_atom": 5, "magnetic_order": "ferromagnetic", "kind_of_order_is_decided_in_this_method": false}, "notes_on_the_results": {"notes": ["The mean plasma frequency is 1.57 eV for the majority spin and 0.95 eV for the minority spin, which add in squares. In these sums the two spins have 0.43 and 0.12 states per eV and atom, with root-mean-square velocities of 2.18 and 2.51 × 10⁵ m/s. With one relaxation time, the current's spin polarisation is 47%, in favour of the majority spin.", "The remaining notes are on the crystal's structure and ground state.", "The magnetic order is undecided, since the lowest states are too close to rank with confidence. DFT often gives a metal weak moments that the real one lacks, so this one's may not be real."]}, "run_times": {"this_property": ["r²SCAN single point with band energies, 3 runs (13 atoms, 7×7×7 k-mesh, spin-polarised): from 19 s (bands at 20 k-points) to 89 s (bands at 320 k-points) on 16 vCPUs (AMD EPYC), summing to 2.2 min.", "BoltzTraP2, band interpolation and Boltzmann transport, 2 runs (13 atoms, 15 bands): 5 s (20 irreducible k-points) and 5 s (35 irreducible k-points) on 4 vCPUs (AMD EPYC).", "Together these used 35 vCPU-minutes."]}}